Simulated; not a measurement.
{"formula": "Cs2NdTbS4", "space_group": "P-3m1", "property": "effective masses", "method": {"name": "r²SCAN+rVV10 without spin–orbit coupling or phonons, as the bare bands' conductivity masses, averaged over each edge's carriers at 300 K", "program": "Our DFT code and BoltzTraP2 26.3.1", "known_error": "We have no test with 4f electrons in the core, and in our tests against HSE06 with spin–orbit coupling, r²SCAN's mean masses were 8% off for the electrons of 12 semiconductors and 13% off for the holes of nine, which were mostly too light."}, "notes": ["A carrier's mass is the harmonic mean over directions.", "The distance to the next band is the least at one k-point, among the states within 0.1 eV of the edge.", "Real 4f levels, which are left out, can lie within the gap, and then take the place of a band edge.", "Spin–orbit coupling splits a degenerate valence top, and can make the holes' density-of-states mass lighter.", "The remaining notes are on the crystal's structure and ground state.", "Nd and Tb are calculated as trivalent, with their 4f electrons held in the core, so those moments and levels are left out. Their PAW files are pslibrary's, regenerated with an added f projector that was set by agreement with VASP.", "The gap in r²SCAN+rVV10 is usually too narrow, but the 4f levels that are left out, above all Pr's and Tb's, can really lie inside a wide gap, and make the real one narrower still."], "structure": {"cell": {"a": 4.138, "c": 16.059}, "sites": [["Cs", "2d", "1/3", "2/3", 0.2529], ["Nd", "1a", 0, 0, 0], ["Tb", "1b", 0, 0, 0.5], ["S", "2d", "1/3", "2/3", 0.5902], ["S", "2d", "1/3", "2/3", 0.9034]], "relaxed_in": "r²SCAN+rVV10", "starting_structure": "a calculated one from the Open Quantum Materials Database"}, "values": {"electron_mass_mₑ": 0.55, "electron_masses_by_direction_mₑ": {"in the ab plane": 0.49, "along c": 0.73}, "electron_density_of_states_mass_mₑ": 1.3, "effective_density_of_conduction_states_at_300_K_per_cm3": 3.6e+19, "conduction_bottom_at": "M", "distance_to_the_next_conduction_band_eV": 0.34, "hole_mass_mₑ": 1.5, "hole_masses_by_direction_mₑ": {"in the ab plane": 1.1, "along c": 7.4}, "hole_density_of_states_mass_mₑ": 3.9, "effective_density_of_valence_states_at_300_K_per_cm3": 1.9e+20, "valence_top_at": "Γ", "distance_to_the_next_valence_band_eV": 0.0}, "ground_state": {"method": "r²SCAN+rVV10", "program": "our DFT code", "energy_above_hull_meV_per_atom": 5, "magnetic_order_without_4f_moments": "none"}, "notes_on_the_results": {"notes": ["Two bands meet at the valence top, to within 5 meV."]}, "run_times": {"this_property": ["Our DFT code, r²SCAN+rVV10 single point with band energies (8 atoms, 72 k-points, bands at 36 k-points): 13 s on 4 vCPUs (Intel Xeon).", "Our DFT code, r²SCAN+rVV10 single point with band energies, 4 runs (8 atoms, 72 k-points): from 7 s (bands at 163 k-points) to 45 s (bands at 320 k-points) on 16 vCPUs (Intel Xeon), summing to 67 s.", "BoltzTraP2, band interpolation and Boltzmann transport (8 atoms, 8 bands, 404 irreducible k-points): 5 s on 4 vCPUs (AMD EPYC).", "Together these used 19 vCPU-minutes."]}}